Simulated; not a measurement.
{"material": "amorphous SiO₂/largely crystalline HfO₂ with an oxide layer of 50% Ta and 50% Y, at 3.6×10¹⁴ cations/cm²", "family": "thinner and thicker dipole layers between amorphous silica and largely crystalline hafnia", "design": {"dopant": "Y", "codopant": "Ta", "share": 50, "cations": 4}, "added_cations_1e14_per_cm2": {"Ta": 1.81, "Y": 1.81}, "method": "Learned potentials made this structure. NEP89 quenched the two films, and PET-MAD relaxed them, and then, with every mass set to 25 u, melted the middle of the stack at 5000 K, held it at 3200 K for 4.5 ps, cooled it to 1400 K in 9 ps and then to 100 K, and relaxed it. r²SCAN at 500 eV (PAW, Γ point, dipole correction) then relaxed it for up to 12 steps, towards 0.12 eV/Å. Atoms tagged 0 stayed where the potentials put them, and those tagged 2 moved as one body. The undoped stacks' and crystalline oxides' values were calculated beforehand in the DFT code, with the same PAW files. A threshold shift is the vacuum step of a blank, which is the same stack with a layer of HfO₂, less this stack's. The blank's layer has as many cations as this one. What HSE06 adds to the blank is taken from a blank with eight. No cell was tested for whether bonds still join the silica to the hafnia.", "check_against_measurements": "At this dose the method failed its check. With La, Al and Y, mean shifts from the blank were 0.165 V off, where predicting no shift gives 0.166, though the three came out in the measured order. From the stack with no layer, which wasn't the check's zero, they were 0.05 V off. The measured values were interpolated or scaled from other doses, and the other elements and quantities are unchecked at this one. Measured with Ta alone, in other stacks: about +0.1 V from a cap of unknown dose (Sato et al., VLSI Symposium 2008). Measured with Y alone, in other stacks: −0.14 V for 0.1 nm of its oxide, and −0.22 V for 0.7 nm (Zheng et al., IEEE Transactions on Electron Devices, 2022).", "limits": "There is no silicon channel, gate metal or fixed charge, and the layer was put at the interface by hand. The potentials have no explicit long-range electrostatics. PET-MAD's energies favour large dipoles more than r²SCAN's do, so it probably exaggerates differences between layers. The slab's free faces can set its gap. The melt's height is fixed by an assumed volume for each oxide, which the added thickness mostly repeats.", "note": "This is one small glass. Its step scatters from glass to glass by 0.6 to 1.2 V, depending on the layer, so only the mean of many is a prediction. A state's shares are as the DFT code divides it among the atoms, and another division would give other shares.", "zero_of_the_shifts": "The blank only adds HfO₂ to HfO₂, which should shift nothing, yet its vacuum step lies 0.21 ± 0.05 V from that of the stack with no layer, for an unknown cause. So the zero of these shifts is unsure by about that much, and those from the blank were mostly more negative than the measured ones. This layer's mean shift is negative from the blank and positive from the stack with no layer, so the calculation doesn't show which way it moves a threshold.", "threshold_shift_of_all_cells_V": {"mean": -0.13, "standard_error": 0.082, "cells": 127, "mean_from_the_stack_with_no_layer": 0.084}, "r2SCAN": {"vacuum_step_hafnia_less_silica_eV": -0.042, "slab_gap_eV": 3.872, "highest_filled_state_shares": {"O": 0.95, "Si": 0.0, "Hf": 0.05, "Y": 0.0, "Ta": 0.0}, "lowest_empty_state_shares": {"O": 0.36, "Si": 0.02, "Hf": 0.34, "Y": 0.09, "Ta": 0.19}, "threshold_shift_V": -1.206, "largest_force_left_eV_per_angstrom": 0.083, "dopants": {"Ta": {"effective_coordination_number": 6.19, "oxygen_bond_angstrom": 1.993, "share_of_its_oxygens_on_Si": 0.18, "share_of_its_oxygens_on_Hf": 0.82}, "Y": {"effective_coordination_number": 4.11, "oxygen_bond_angstrom": 2.233, "share_of_its_oxygens_on_Si": 0.86, "share_of_its_oxygens_on_Hf": 0.43}}, "Si_O_Si_bridges": 40, "oxygens_on_one_Si": 16, "O_O_bonds": 0}, "structure_from_the_learned_potentials": {"cell_angstrom": [10.5, 10.5, 28.0], "elements": "O O O O O O O O O O Si O O Si O Si O Si Si Si O O Si O Si Si O O O O O O O O O Si Si Si Si O O O O Si Si Si Si O O O O O O Si O Si Si Si O Si Si O O O Si O O O O O O O Hf O O Hf O O O Hf Hf O Hf O Hf Hf Hf Hf O Hf O O Hf O O O Hf Hf Hf O O O O O O O O O O O O Hf Hf O Hf Hf O O O Hf O O Hf O O O O O Hf O O O O O O Hf O O Hf O O O O Hf O O Y O Y Ta O O O O O Ta", "tags": "000000101001100110010111001110000001011111110011010100101011101010111111111211222211112211212122112222211112221211221211111121212122122122112222111111111111", "positions_angstrom": [[5.554, 1.892, 6.286], [6.562, 4.452, 5.777], [10.26, 9.547, 7.723], [0.335, 1.472, 8.842], [4.855, 10.169, 7.65], [3.696, 0.195, 5.309], [0.454, 5.269, 14.542], [0.95, 10.071, 5.396], [3.349, 10.203, 16.623], [6.982, 8.707, 7.751], [5.445, 3.518, 6.58], [5.67, 4.172, 14.066], [3.46, 0.399, 14.047], [2.313, 3.588, 6.213], [0.058, 5.784, 7.988], [4.256, 6.302, 9.417], [6.341, 2.064, 17.135], [0.138, 5.9, 6.374], [1.889, 1.726, 8.445], [4.92, 7.582, 13.902], [4.656, 7.613, 8.555], [1.442, 5.02, 10.402], [9.801, 0.978, 15.56], [7.962, 3.976, 9.938], [2.177, 0.62, 5.769], [10.296, 10.442, 9.051], [9.048, 6.909, 13.611], [2.792, 10.21, 11.673], [7.648, 5.431, 11.933], [8.821, 9.131, 5.692], [3.919, 3.954, 6.122], [5.776, 3.847, 8.17], [0.394, 7.495, 6.024], [2.238, 0.575, 7.378], [6.264, 9.827, 5.51], [7.935, 1.268, 13.12], [7.304, 8.705, 6.137], [3.036, 9.635, 13.16], [1.273, 6.058, 9.118], [0.546, 4.569, 17.913], [8.822, 10.135, 9.765], [5.731, 5.625, 9.726], [2.855, 5.942, 8.555], [2.374, 5.679, 11.59], [7.601, 5.665, 6.22], [6.919, 4.729, 8.974], [7.655, 9.571, 10.779], [9.33, 10.295, 16.564], [7.612, 5.646, 7.842], [0.864, 7.448, 9.842], [9.173, 5.46, 5.773], [7.922, 2.594, 12.159], [2.057, 3.175, 7.761], [10.387, 9.056, 6.18], [0.731, 10.16, 10.408], [5.102, 0.3, 6.166], [7.762, 6.892, 12.578], [5.566, 8.991, 8.516], [1.531, 6.689, 12.509], [1.824, 0.803, 11.043], [8.376, 4.023, 11.545], [7.103, 7.134, 5.683], [3.683, 6.377, 10.949], [1.957, 2.213, 5.347], [9.408, 5.762, 14.863], [1.336, 4.87, 5.863], [6.213, 9.394, 10.018], [8.366, 4.553, 14.797], [2.158, 2.963, 14.62], [9.901, 4.157, 12.02], [2.655, 1.53, 9.844], [8.235, 8.097, 11.452], [3.084, 0.35, 18.605], [2.931, 2.101, 17.453], [8.432, 4.644, 18.414], [1.248, 7.266, 21.158], [4.69, 7.046, 18.902], [6.561, 9.716, 16.984], [8.248, 5.9, 22.634], [9.999, 4.601, 22.263], [4.751, 2.017, 21.161], [4.751, 5.897, 22.63], [6.899, 3.275, 15.33], [8.162, 9.71, 18.933], [0.941, 3.526, 13.115], [8.14, 8.454, 17.33], [6.497, 9.85, 22.26], [6.501, 4.604, 22.261], [1.546, 9.71, 18.892], [6.609, 0.551, 18.523], [6.497, 8.377, 20.868], [10.087, 8.296, 17.954], [1.248, 2.015, 21.162], [1.374, 6.785, 19.092], [1.247, 8.706, 22.683], [8.246, 0.648, 22.638], [3.833, 4.281, 14.637], [9.728, 3.055, 18.107], [9.996, 9.851, 22.261], [2.999, 3.127, 20.877], [9.999, 3.127, 20.875], [8.245, 8.707, 22.68], [4.752, 3.457, 22.688], [6.522, 7.152, 17.116], [3.447, 4.658, 16.644], [6.103, 4.452, 16.839], [4.693, 4.495, 18.897], [4.745, 0.648, 22.633], [9.999, 8.377, 20.871], [2.998, 8.378, 20.871], [0.624, 1.707, 18.766], [8.248, 7.265, 21.156], [10.034, 6.236, 18.43], [9.423, 6.626, 16.247], [4.748, 7.266, 21.156], [3.0, 4.601, 22.263], [3.01, 7.308, 16.873], [1.249, 5.896, 22.632], [5.026, 8.427, 15.218], [6.59, 5.642, 18.476], [8.14, 7.056, 19.009], [3.849, 6.345, 14.217], [10.182, 10.26, 18.712], [9.374, 0.967, 13.936], [8.249, 3.458, 22.688], [0.939, 0.918, 15.584], [9.996, 5.848, 20.676], [4.46, 2.503, 15.557], [8.249, 2.014, 21.163], [4.802, 1.818, 19.066], [1.248, 3.455, 22.691], [2.991, 0.599, 20.677], [9.294, 2.395, 16.226], [2.998, 5.85, 20.677], [9.994, 0.599, 20.678], [3.068, 5.907, 18.377], [4.748, 8.705, 22.684], [6.496, 0.599, 20.677], [4.842, 8.447, 17.197], [4.783, 9.798, 18.77], [1.245, 0.647, 22.635], [6.5, 5.849, 20.673], [6.501, 3.128, 20.874], [2.997, 9.852, 22.261], [2.687, 4.42, 12.612], [8.304, 1.822, 19.042], [1.874, 7.112, 14.991], [1.649, 8.943, 13.711], [0.328, 8.225, 11.725], [4.7, 3.122, 17.557], [6.359, 7.23, 13.245], [6.926, 1.536, 14.31], [7.608, 0.02, 12.096], [1.161, 1.845, 12.049], [4.161, 8.533, 12.836], [2.823, 1.274, 15.616]]}, "structure_after_r2SCAN": {"cell_angstrom": [10.5, 10.5, 28.0], "elements": "O O O O O O O O O O Si O O Si O Si O Si Si Si O O Si O Si Si O O O O O O O O O Si Si Si Si O O O O Si Si Si Si O O O O O O Si O Si Si Si O Si Si O O O Si O O O O O O O Hf O O Hf O O O Hf Hf O Hf O Hf Hf Hf Hf O Hf O O Hf O O O Hf Hf Hf O O O O O O O O O O O O Hf Hf O Hf Hf O O O Hf O O Hf O O O O O Hf O O O O O O Hf O O Hf O O O O Hf O O Y O Y Ta O O O O O Ta", "tags": "000000101001100110010111001110000001011111110011010100101011101010111111111211222211112211212122112222211112221211221211111121212122122122112222111111111111", "positions_angstrom": [[5.554, 1.892, 6.286], [6.562, 4.452, 5.777], [10.26, 9.547, 7.723], [0.335, 1.472, 8.842], [4.855, 10.169, 7.65], [3.696, 0.195, 5.309], [0.445, 5.116, 14.433], [0.95, 10.071, 5.396], [3.318, 10.036, 16.416], [6.982, 8.707, 7.751], [5.445, 3.518, 6.58], [5.588, 4.068, 13.778], [3.652, 0.249, 13.8], [2.313, 3.588, 6.213], [0.058, 5.784, 7.988], [4.251, 6.274, 9.397], [6.3, 2.002, 16.935], [0.138, 5.9, 6.374], [1.889, 1.726, 8.445], [4.908, 7.41, 13.704], [4.656, 7.613, 8.555], [1.389, 4.924, 10.259], [9.926, 0.94, 15.384], [7.973, 3.897, 9.84], [2.177, 0.62, 5.769], [10.296, 10.442, 9.051], [9.112, 6.797, 13.47], [3.02, 10.134, 11.41], [7.688, 5.376, 11.799], [8.821, 9.131, 5.692], [3.919, 3.954, 6.122], [5.776, 3.847, 8.17], [0.394, 7.495, 6.024], [2.238, 0.575, 7.378], [6.264, 9.827, 5.51], [7.983, 1.253, 13.026], [7.304, 8.705, 6.137], [3.246, 9.503, 12.875], [1.313, 6.031, 9.053], [0.654, 4.558, 17.818], [8.841, 10.113, 9.758], [5.751, 5.644, 9.712], [2.887, 5.918, 8.48], [2.282, 5.488, 11.51], [7.601, 5.665, 6.22], [6.919, 4.729, 8.974], [7.669, 9.524, 10.752], [9.253, 10.289, 16.293], [7.612, 5.646, 7.842], [0.958, 7.429, 9.771], [9.173, 5.46, 5.773], [7.807, 2.553, 12.055], [2.057, 3.175, 7.761], [10.387, 9.056, 6.18], [0.801, 10.103, 10.334], [5.102, 0.3, 6.166], [7.792, 6.812, 12.491], [5.566, 8.991, 8.516], [1.445, 6.526, 12.399], [1.935, 0.704, 10.961], [8.369, 3.94, 11.438], [7.103, 7.134, 5.683], [3.63, 6.169, 10.907], [1.957, 2.213, 5.347], [9.406, 5.615, 14.707], [1.336, 4.87, 5.863], [6.222, 9.408, 10.001], [8.352, 4.409, 14.583], [2.123, 2.768, 14.523], [9.903, 3.965, 11.88], [2.697, 1.558, 9.805], [8.208, 8.034, 11.379], [2.963, 0.265, 18.374], [2.903, 1.957, 17.142], [8.43, 4.559, 18.165], [1.165, 7.167, 20.899], [4.597, 6.907, 18.65], [6.438, 9.61, 16.719], [8.164, 5.802, 22.375], [9.915, 4.502, 22.004], [4.667, 1.918, 20.902], [4.667, 5.799, 22.371], [6.766, 3.226, 15.078], [8.053, 9.615, 18.661], [0.79, 3.26, 13.125], [8.03, 8.362, 17.072], [6.413, 9.751, 22.001], [6.418, 4.506, 22.002], [1.424, 9.636, 18.593], [6.517, 0.448, 18.262], [6.413, 8.278, 20.609], [9.966, 8.252, 17.691], [1.164, 1.916, 20.904], [1.297, 6.794, 18.853], [1.164, 8.607, 22.424], [8.163, 0.549, 22.379], [3.74, 4.127, 14.406], [9.816, 3.023, 18.01], [9.913, 9.753, 22.002], [2.916, 3.028, 20.618], [9.915, 3.028, 20.616], [8.162, 8.608, 22.421], [4.668, 3.358, 22.429], [6.425, 7.051, 16.852], [3.39, 4.528, 16.388], [6.042, 4.379, 16.598], [4.612, 4.375, 18.657], [4.661, 0.549, 22.374], [9.915, 8.278, 20.612], [2.915, 8.279, 20.612], [0.724, 1.666, 18.673], [8.164, 7.166, 20.897], [9.974, 6.2, 18.204], [9.338, 6.482, 16.074], [4.664, 7.167, 20.898], [2.916, 4.502, 22.004], [2.894, 7.147, 16.677], [1.166, 5.798, 22.372], [4.705, 8.276, 15.0], [6.518, 5.549, 18.231], [8.046, 6.968, 18.745], [3.821, 6.175, 13.916], [10.062, 10.204, 18.467], [9.506, 1.182, 13.749], [8.166, 3.359, 22.429], [1.022, 0.588, 15.292], [9.912, 5.75, 20.417], [4.489, 2.389, 15.295], [8.165, 1.916, 20.904], [4.713, 1.714, 18.815], [1.164, 3.356, 22.432], [2.907, 0.5, 20.418], [9.681, 2.371, 16.112], [2.915, 5.751, 20.418], [9.91, 0.5, 20.419], [2.902, 5.744, 18.16], [4.664, 8.607, 22.425], [6.412, 0.501, 20.418], [4.728, 8.323, 17.022], [4.688, 9.694, 18.556], [1.162, 0.548, 22.376], [6.416, 5.75, 20.414], [6.418, 3.029, 20.615], [2.913, 9.754, 22.002], [2.511, 4.207, 12.51], [8.341, 1.688, 18.75], [1.919, 7.051, 14.771], [1.822, 8.843, 13.374], [0.368, 8.144, 11.638], [4.636, 3.016, 17.32], [6.444, 7.094, 13.296], [7.015, 1.4, 14.261], [7.697, -0.049, 12.078], [1.238, 1.644, 12.026], [4.348, 8.375, 12.522], [2.886, 1.065, 15.348]]}, "run_times": ["melt and quench of 2 cells with the learned potential PET-MAD, 64 runs (156 atoms): 2,221 to 5,518 s each on 4 vCPUs (AMD EPYC, Intel Xeon).", "r²SCAN relaxation, 127 runs (156 atoms): 96 to 543 s each on 16 vCPUs (AMD EPYC, Intel Xeon).", "HSE06 single point, 4 runs (156 atoms): 345 to 803 s each on 16 vCPUs (AMD EPYC, Intel Xeon)."]}